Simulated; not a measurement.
{"formula": "LaYbS3", "space_group": "Cmcm", "property": "Bader charges", "method": {"name": "r²SCAN, with Bader's analysis of the density", "program": "our DFT code", "known_error": "In our tests on over 100 crystals, our DFT code's and VASP's mean charges of an element differed by 0.01 e in the median, and by about 0.3 e at most, in perchlorates, where our DFT code's match a calculation with all the electrons."}, "notes": ["A Bader charge is not an oxidation state: in a salt it's usually smaller, and in an alloy it also counts how the atoms share the space.", "Our own script averages the atoms' charges, and gives any maximum of the density on a bond between two like atoms of a non-metal or metalloid to those atoms.", "Electrons between the atoms, as in an electride, count as an atom's unless the density has a maximum there.", "The values leave out spin–orbit coupling.", "The remaining notes are on the crystal's structure and ground state.", "r²SCAN binds trivalent Yb too weakly, by about 0.6 eV for each Yb atom beyond its usual error, and divalent YbCl₂ by 0.4, in our tests against measurement. It also puts Yb's filled 4f levels too high, which narrows the gap of a compound of divalent Yb or closes it.", "r²SCAN can give a metal moments that are too large, or that the real one lacks, and can choose the wrong order."], "caution": "The crystal's structure or ground state is in some doubt; see the notes after the results.", "values": {"mean_charges_e": {"La": 1.94, "Yb": 1.85, "S": -1.26}, "mean_basin_volumes_Å3": {"La": 20.7, "Yb": 14.3, "S": 28.2}}, "structure": {"cell": {"a": 3.954, "b": 12.639, "c": 9.584}, "sites": [["La", "4c", 0, 0.2535, 0.25], ["Yb", "4a", 0, 0, 0], ["S", "4c", 0, 0.9164, 0.25], ["S", "8f", 0, 0.3586, 0.5636]], "relaxed_in": "r²SCAN", "starting_structure": "a measured one from the Crystallography Open Database"}, "ground_state": {"method": "r²SCAN", "program": "our DFT code", "energy_above_hull_meV_per_atom": 52, "magnetic_order": "antiferromagnetic"}, "notes_on_the_results": {"notes": ["The remaining notes are on the crystal's structure and ground state.", "With an open 4f shell on Yb, the crystal may really have a gap: in our tests r²SCAN left none in NaYbS₂, to which HSE06 gave 2.2 eV.", "Spin–orbit coupling takes the ground state's density of states at the Fermi level from 0.16 to 0.23 per eV per atom."]}, "run_times": {"this_property": ["Our DFT code, r²SCAN single point with Bader charges, with its SCF unconverged (20 atoms, 320 k-points, spin-polarised): 13 min on 16 vCPUs (AMD EPYC).", "Our DFT code, r²SCAN single point with Bader charges (20 atoms, 320 k-points, spin-polarised): 8.2 min on 32 vCPUs (AMD EPYC).", "Together these used 7.7 vCPU-hours."]}}